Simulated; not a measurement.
{"formula": "Sr2CoTaO6", "space_group": "Fm-3m", "property": "point defect", "of": {"defect": "F on O's site"}, "method": {"name": "r²SCAN supercell at one k-point, searched from several starting structures in PBEsol, corrected for its size, and set against HSE06's band edges", "program": "VASP 6.6.1, with our DFT code for the band edges and the permittivity, and pydefect 0.10.1 for the correction"}, "notes": ["Charges from +1 to −1 were calculated, in a supercell of 60 atoms whose images lie 9.5 Å apart. There, at one mean-value k-point, away from Γ, VASP relaxed eight defect structures with PBEsol, and then, with r²SCAN, the best at each charge that the defect held. A relaxation stops, often at its first step in the second functional, once it is predicted to gain under 4 meV more in the first or 8 meV in the second, and that gain is counted. One that runs out of steps may have up to 50 meV left. The size correction (after Kumagai and Oba) uses a static permittivity of 21.", "Only the nearest neighbours are listed, so longer bonds may be left out. The host's Co may turn high-spin beside a defect, which wasn't sought, so lower states may have been missed. HSE06 may make the gap of a non-magnetic compound of Co far too wide, as it does pyrite's by over 1 eV, so levels may lie nearer one edge or both than is given. The edges' error also passes into the formation energies of charged states, and of those with a shallow or localised carrier.", "The remaining notes are on the crystal's structure and ground state.", "The gap in r²SCAN is typically 20 to 30% too narrow, by our tests."], "caution": "Some of these results are doubtful; see the notes after them.", "values": {"host_band_gap_eV": 3.98, "stable_charges": [1, 0], "transition_levels": [{"charges": "+1/0", "above_valence_band_eV": 2.86, "below_conduction_band_eV": 1.12}], "formation_energy_with_fermi_level_at_valence_band_top_eV": {"+1": -1.43, "0": 1.42}, "formation_energy_with_fermi_level_in_mid_gap_eV": 0.56, "growth_for_these_energies": {"favours_the_defect": "most", "chemical_potentials_from_elements_at_0_K_eV": {"F": -4.38, "O": -2.39}, "in_equilibrium_with": ["elemental Co", "solid Sr₅Ta₄O₁₅ from the Materials Project", "solid Co₃O₄ from the Materials Project", "solid SrF₂ from the Materials Project"]}, "unpaired_electrons": {"+1": 0, "0": 1}, "capture_of_a_carrier": {"charge_before": 0, "captures": "hole", "zero_phonon_line_eV": 2.86, "relaxation_energy_eV": 0.71, "mean_phonon_energy_meV": 90, "huang_rhys_factor": 7.9, "classical_barrier_to_nonradiative_capture_eV": 1.61, "emission_peak_if_radiative_eV": 2.14, "emission_width_at_300_K_eV": 0.61}}, "structure": {"cell": {"a": 7.765}, "sites": [["Sr", "8c", 0.25, 0.25, 0.25], ["Co", "4a", 0, 0, 0], ["Ta", "4b", 0.5, 0.5, 0.5], ["O", "24e", 0.2461, 0, 0]], "relaxed_in": "r²SCAN", "starting_structure": "a calculated one from the Open Quantum Materials Database"}, "ground_state": {"method": "r²SCAN", "program": "our DFT code", "energy_above_hull_meV_per_atom": 0, "magnetic_order": "none"}, "notes_on_the_results": {"notes": ["Aligned by the mean electrostatic potential, HSE06's valence-band top lies 1.56 eV below r²SCAN's, and its conduction-band bottom 0.79 eV above r²SCAN's, whose gap is 1.62 eV with the supercell's settings. These values leave out spin–orbit coupling, which narrows the ground state's gap by 0.03 eV. Unless it is said below, a deep level stays put while those edges move, so its depth changes by that edge's shift.", "At a charge of +1, it has 1 Co at 1.97 Å, 1 Ta at 2.16 Å and 4 Sr at 2.79 Å, where O had 1 Co at 1.91 Å, 1 Ta at 1.97 Å and 4 Sr at 2.75 Å. At a charge of 0, with one unpaired electron and 75% of the atoms' spin on one Co, it has 1 Co at 2.05 Å, 1 Ta at 2.06 Å and 4 Sr at 2.78 Å, where O had 1 Co at 1.91 Å, 1 Ta at 1.97 Å and 4 Sr at 2.75 Å.", "At a charge of 0 the defect can capture a hole from the valence-band top, which frees 2.86 eV. The atoms then move, by 1.1 amu^½ Å in mass-weighted distance, and give 0.71 eV to phonons, so the emission peaks at 2.14 eV. Of that relaxation, 0.28 eV is the correction for the cell's size, mostly for the ions' polarisation beyond it. The motion and its forces are only those within the cell. By the forces that set off that motion, the phonons' mean energy is 90 meV, and so the Huang–Rhys factor is 7.9. That makes the band 0.60 eV wide at half its height in the cold, and 0.61 eV at 300 K. The two states' parabolas cross 1.6 eV up, which is the classical barrier to capture without light. Any error in HSE06's gap passes into these energies. Stiff modes rule the phonons' mean energy, so the Huang–Rhys factor is a lower bound. The hole is taken from its band's edge, though by this method it first traps itself in this crystal, by 0.30 eV, which would lower the zero-phonon line by as much. In our tests in GaN, this method's emission peaks were 0.15 to 0.9 eV too low.", "At a charge of −1 the extra electrons spread widely from each of the search's usual starting structures that settled in PBEsol, whose conduction band lies too low. So three distorted starting structures were relaxed again at a k-point where that band lies 0.19 eV higher. None gave a settled structure with those electrons localised in the gap. A DX centre isn't ruled out.", "With the Fermi level at the valence-band top, the formation energy is 7.13 eV at a charge of −1. By these runs that charge is never stable, and in a larger cell the defect may not keep it.", "F₂ and O₂ are taken as no richer than at 1000 K and 1 bar, and all else is at 0 K. With the Fermi level less than 1.43 eV above the valence-band top its energy is below zero, so it would form until it had pushed the Fermi level back."], "on_the_method": {"known_error": "Twenty donors' levels were 0.15 eV from measured ones on average, but the seven deeper than 0.1 eV were 0.4 off and the worst 1.4; formation energies were 0.5 eV off for Schottky and Frenkel pairs, nearly all in halides, and a like calculation of neutral oxygen vacancies was 0.8 eV off."}}, "run_times": {"this_property": ["Our DFT code, r²SCAN single point (10 atoms, 5×5×5 k-mesh): 5 s on 4 vCPUs (AMD EPYC).", "Our DFT code, HSE06 single point with band energies (10 atoms, 5×5×5 k-mesh, bands at 1 k-point): 11 s on 16 vCPUs (AMD EPYC).", "Our DFT code, r²SCAN single point with band energies (10 atoms, 6×6×6 k-mesh, bands at 4 k-points): 6 s on 4 vCPUs (AMD EPYC).", "Our DFT code, r²SCAN DFPT Γ-point phonons, permittivity and Born charges with their ground state (10 atoms, 5×5×5 k-mesh, further k-points of its own for the field's response): 27 s on 16 vCPUs (AMD EPYC).", "pydefect, finite-size charge corrections, 10 runs: 2 to 4 s each on 4 vCPUs (AMD EPYC), summing to 29 s.", "Its runs, timed or not, include those on the perfect crystal, and any on an element, but not those behind its hull of competing phases."]}}